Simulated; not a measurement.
{"formula": "AgAu6In", "space_group": "Amm2", "property": "orbital make-up of the electronic states", "method": {"name": "r²SCAN, with Löwdin's projections of the states", "program": "our DFT code", "known_error": "In our tests on 61 crystals, our DFT code and VASP agreed within 0.05 eV on a centre and 1 point on a share nine times in ten, but another choice of orbitals often changes a share by 10 to 60% of itself, and typically moves a centre by 0.1 eV, or by 0.3 for an early metal's d and 0.7 for a metal's p."}, "notes": ["Our DFT code projects the states on free atoms' orbitals, made orthogonal by Löwdin's method, and our own script averages over energy, so counts and shares are approximate.", "A shell's centre is the mean energy of the middle 80% of its filled states, over all its element's atoms, and its marks are the means around their 10% and 90% points. Its count includes its share of the bonds, so a formally empty shell has one too.", "Energies are from the Fermi level, and states are counted down to −12 eV, or −17 for In 5s and In 5p. A shell may have gaps between its marks, so its centre is a mean and needn't be a level. Weight in a distant band can pull a mark far out, and the centre too.", "Densities of states are of both spins, and are converged to about 5%, except beside narrow peaks and in dips. Those at the Fermi level are averaged over about 0.1 eV, so beside a steep edge they take in its tail.", "These states are calculated without spin–orbit coupling, which would split Au 5d and In 5p."], "caution": "Some of these results are doubtful; see the notes after them.", "values": {"filled_shells": {"Ag 4d": {"electrons_per_atom": 9.8, "centre_eV": -4.82, "lower_mark_eV": -6.4, "upper_mark_eV": -3.1}, "Au 5d": {"electrons_per_atom": 9.7, "centre_eV": -4.49, "lower_mark_eV": -6.4, "upper_mark_eV": -2.7}, "In 5s": {"electrons_per_atom": 1.4, "centre_eV": -6.3, "lower_mark_eV": -9.2, "upper_mark_eV": -1.1}, "In 5p": {"electrons_per_atom": 2.5, "centre_eV": -4.23, "lower_mark_eV": -7.5, "upper_mark_eV": -0.5}}, "states_at_the_fermi_level_per_eV_per_atom": 0.28, "mean_states_per_eV_per_atom_in_ranges_from_the_fermi_level": {"−1.5 to 0 eV": 0.28, "−0.3 to 0 eV": 0.31, "0 to 0.3 eV": 0.28, "0 to 1.5 eV": 0.27}, "shares_at_the_fermi_level_percent": {"Au 5d": 24, "In 5p": 20, "In 5s": 5, "Ag 4d": 2, "the rest": 49}, "states_at_the_fermi_level_per_eV_per_atom_of_its_element": {"Ag 4d": 0.053, "Au 5d": 0.088, "In 5s": 0.12, "In 5p": 0.45}}, "structure": {"cell": {"a": 4.115, "b": 8.311, "c": 8.385}, "sites": [["Ag", "2a", 0, 0, 0], ["Au", "2a", 0, 0, 0.4919], ["Au", "2b", 0.5, 0, 0.2438], ["Au", "4d", 0, 0.248, 0.743], ["Au", "4e", 0.5, 0.2447, 0.9897], ["In", "2b", 0.5, 0, 0.7382]], "relaxed_in": "r²SCAN", "starting_structure": "a calculated one from the Alexandria database"}, "ground_state": {"method": "r²SCAN", "program": "our DFT code", "energy_above_hull_meV_per_atom": 16, "magnetic_order": "none"}, "notes_on_the_results": {"notes": ["Within 1.5 eV of the Fermi level the density of states, per eV and atom and averaged over about 0.1 eV, is highest (0.34) at the lower end of that range. Within 1.5 eV of the Fermi level it is lowest (0.22) at −1.20 eV.", "The rest of the states lies in shells that aren't named, such as most elements' outer s, or in no orbital, as between the atoms. At the Fermi level it is so large that the named shells are a poor description. Most metals' empty p shells aren't projected on, so their neighbours' counts and shares take in part of that weight."]}, "run_times": {"this_property": ["Our DFT code, r²SCAN single point with density of states (8 atoms, 324 k-points, 1,936-point k-mesh for the density of states): 47 s on 16 vCPUs (AMD EPYC)."]}}